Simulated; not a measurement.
{"formula": "NdTe2", "space_group": "P4/nmm", "property": "relaxed structure and ground state", "method": {"name": "MS2", "program": "VASP 6.6.1", "in_general": "The crystal is relaxed with density functional theory in VASP, a plane-wave PAW code, using MS2, a meta-GGA functional, with spin. DFT starts from a learned potential's guess (PET-MAD or PET-OMat) where that lies near the starting structure, and from the starting structure too where the guess goes far. A few collinear magnetic orders are tried wherever a moment survives, and the relaxation keeps the starting symmetry unless such an order lowers it. All this is at 0 K, for perfectly ordered crystals, without zero-point energy, spin–orbit coupling, a Hubbard U or long-range dispersion forces. VASP gives the energies, forces and stresses, and our own optimiser moves the atoms and the cell, with the stress corrected for the finite cutoff. In our tests, runs on one structure settled in states up to 0.17 eV per atom apart, and volumes were up to 8% too small.", "caveats": ["Holding 4f in the core can leave false steps in formation energy against La and Lu, which keep it in the valence. We haven't measured them in MS2. A frozen 4f shell overstates the lanthanides' contraction. In our r²SCAN tests against measured cells, insulators' volumes were typically 2% too large with Pr or Nd and 1 to 2% too small with Dy to Tm, against 0.5% too large with Y, La or Lu.", "Our PAW files hold the 4f electrons of Nd in the core, as those of a trivalent ion, so its 4f moments and levels are left out unless a method treats that shell by name."]}, "notes": ["Nd is calculated as trivalent, with its 4f electrons held in the core, so their moment and levels are left out.", "Holding 4f in the core can leave false steps in formation energy against La and Lu, which keep it in the valence. We haven't measured them in MS2. A frozen 4f shell overstates the lanthanides' contraction. In our r²SCAN tests against measured cells, insulators' volumes were typically 2% too large with Pr or Nd and 1 to 2% too small with Dy to Tm, against 0.5% too large with Y, La or Lu."], "structure": {"origin_choice": 2, "cell": {"a": 4.443, "c": 9.088}, "sites": [["Nd", "2c", 0.25, 0.25, 0.2709], ["Te", "2a", 0.75, 0.25, 0], ["Te", "2c", 0.25, 0.25, 0.6294]], "relaxed_in": "MS2", "starting_structure": "a calculated one from the Materials Project", "before_relaxation": {"space_group": "P4/nmm", "origin_choice": 2, "cell": {"a": 4.514, "c": 9.171}, "sites": [["Nd", "2c", 0.25, 0.25, 0.2721], ["Te", "2a", 0.75, 0.25, 0], ["Te", "2c", 0.25, 0.25, 0.6297]]}}, "values": {"volume_Å3_per_atom": 29.9, "density_g_per_cm3": 7.39, "formation_energy_eV_per_atom": -1.352, "band_gap_eV": 0.0, "magnetic_order_without_4f_moments": "none"}, "notes_on_the_results": {"notes": ["Relaxed NdTe₂: space group P4/nmm, 6 atoms in the primitive cell, 29.90 Å³ per atom, 7.39 g/cm³", "Neighbours: Nd has 9 Te (1 at 3.26, 4 at 3.27 and 4 at 3.32 Å). Te1 has 4 Te at 3.14 Å and 4 Nd at 3.32 Å. Te2 has 5 Nd (1 at 3.26 and 4 at 3.27 Å).", "Formation energy: −1.352 eV per atom, from double hcp Nd (space group P6_3/mmc) and trigonal Te (space group P3_121).", "Magnetism: no moments. No lower state came from starting with parallel spins. Nd's 4f moment is left out, since its 4f electrons are held in the core.", "Band gap (MS2): none, so it is a metal. The density of states at the Fermi level, averaged over about 0.1 eV, is 0.19 per eV per atom."]}, "run_times": {"this_calculation": ["The learned potential PET-OMat, first guess at the structure, which DFT may not use (6 atoms): 10 s on 4 vCPUs (AMD EPYC).", "VASP, MS2 single point, 4 runs (6 atoms): from 51 s (128 k-points, light settings) to 1.7 min (128 k-points, spin-polarised, light settings) on 4 vCPUs, summing to 5.1 min.", "The learned potential PET-OMat, finite-difference Hessian to precondition DFT's relaxation, 2 runs (6 atoms): 9 to 12 s each on 4 vCPUs.", "VASP, MS2 relaxation (6 atoms, 128 k-points, 4 steps): 4.5 min on 4 vCPUs (AMD EPYC).", "VASP, MS2 relaxation (6 atoms, 294 k-points, 3 steps): 2.0 min on 16 vCPUs (AMD EPYC).", "VASP, MS2 single point with band energies (6 atoms, 294 k-points, bands at 72 k-points): 3.0 min on 4 vCPUs (Intel Xeon).", "Together these used 85 vCPU-minutes."]}}